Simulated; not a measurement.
{"formula": "Sn3S4", "space_group": "C2/m", "property": "orbital make-up of the electronic states", "method": {"name": "r²SCAN+rVV10, with Löwdin's projections of the states", "program": "our DFT code", "known_error": "In our tests on 61 crystals, our DFT code and VASP agreed within 0.05 eV on a centre and 1 point on a share nine times in ten, but another choice of orbitals often changes a share by 10 to 60% of itself, and typically moves a centre by 0.1 eV, or by 0.3 for an early metal's d and 0.7 for a metal's p."}, "notes": ["Our DFT code projects the states on free atoms' orbitals, made orthogonal by Löwdin's method, and our own script averages over energy, so counts and shares are approximate.", "A shell's centre is the mean energy of the middle 80% of its filled states, over all its element's atoms, and its marks are the means around their 10% and 90% points. Its count includes its share of the bonds, so a formally empty shell has one too.", "Energies are from the valence-band top, and states are counted down to −17 eV. A shell may have gaps between its marks, so its centre is a mean and needn't be a level. Weight in a distant band can pull a mark far out, and the centre too.", "The shares of the highest filled and the lowest empty state are means over any states that are degenerate with them. Those within 0.3 eV can differ, since a flatter band nearby can outweigh that state.", "The rest of the states lies in shells that aren't named, such as most elements' outer s, or in no orbital, as between the atoms.", "These states are calculated without spin–orbit coupling, which would split Sn 5p."], "caution": "The crystal's structure or ground state is in some doubt; see the notes after the results.", "values": {"filled_shells": {"Sn 5s": {"electrons_per_atom": 1.6, "centre_eV": -6.27, "lower_mark_eV": -11.3, "upper_mark_eV": -1.0}, "Sn 5p": {"electrons_per_atom": 1.8, "centre_eV": null, "lower_mark_eV": null, "upper_mark_eV": -1.7}, "S 3p": {"electrons_per_atom": 4.6, "centre_eV": -2.95, "lower_mark_eV": -6.4, "upper_mark_eV": -1.0}}, "shares_within_0.3_eV_of_the_valence_band_top_percent": {"S 3p": 60, "Sn 5s": 32, "Sn 5p": 6, "the rest": 3}, "shares_within_0.3_eV_of_the_conduction_band_bottom_percent": {"S 3p": 41, "Sn 5s": 34, "Sn 5p": 16, "the rest": 9}, "shares_of_the_highest_filled_state_percent": {"S 3p": 58, "Sn 5s": 33, "Sn 5p": 7, "the rest": 2}, "shares_of_the_lowest_empty_state_percent": {"S 3p": 39, "Sn 5s": 38, "Sn 5p": 13, "the rest": 9}}, "structure": {"cell": {"a": 15.052, "b": 3.766, "c": 6.293, "beta": 108.37}, "sites": [["Sn", "2a", 0, 0, 0], ["Sn", "4i", 0.2588, 0, 0.2745], ["S", "4i", 0.1462, 0, 0.8425], ["S", "4i", 0.4189, 0, 0.7339]], "relaxed_in": "r²SCAN+rVV10", "starting_structure": "a calculated one from the Alexandria database"}, "ground_state": {"method": "r²SCAN+rVV10", "program": "our DFT code", "energy_above_hull_meV_per_atom": 90, "magnetic_order": "none"}, "notes_on_the_results": {"notes": ["Part of Sn 5p lies far down, among the s bands, which pull its lower mark down to −13.3 eV, and can pull its centre too, which comes out at −5.37 eV, so neither is given as a value.", "The remaining notes are on the crystal's structure and ground state.", "In r²SCAN+rVV10, a gap as narrow as this crystal's is often half the real one, or less."]}, "run_times": {"this_property": ["Our DFT code, r²SCAN+rVV10 single point with density of states (7 atoms, 320 k-points, 2,250-point k-mesh for the density of states): 22 s on 16 vCPUs (AMD EPYC)."]}}